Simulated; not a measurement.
{"formula": "La2Ir3Sb4", "space_group": "Pnma", "property": "surface energy and work function", "of": {"face": "(1 0 1)", "terminations": ["La, with La at 0.09 Å and Sb at 0.69 Å beneath it as cut", "La, with Ir at 0.14 Å beneath it as cut"]}, "method": {"name": "r²SCAN on a slab", "program": "dft", "known_error": "In our r²SCAN tests, work functions were 0.2 eV too low on average and up to 0.7 (37 faces of 16 crystals), and five elements' mean surface energies within 21% of measurement; compounds' are untested."}, "notes": ["The surface stress is rough: in our test on one face of a metal, it went from 0.8 to 1.9 N/m with the mesh and the thickness.", "The slab's two sides differ, so its energy and stress are their means, and any pair of numbers is in the order of the terminations.", "The slab is bare and stoichiometric. A learned potential (PET-OMat) chose its cut and starting positions, from which r²SCAN relaxed it, with its middle held. A reconstruction may have been missed, and no other thickness was tried.", "The values leave out spin–orbit coupling."], "values": {"mean_surface_energy_J_per_m2": 1.13, "work_function_eV": [2.67, 3.98], "mean_tensile_surface_stress_averaged_over_directions_N_per_m": 0.9, "outer_atoms_move_out_from_slab_middle_A": [{"La": -0.55}, {"La": -0.33}]}, "structure": {"cell": {"a": 16.373, "b": 4.622, "c": 11.043}, "sites": [["La", "4c", 0.005, 0.25, 0.2483], ["La", "4c", 0.2497, 0.25, 0.0868], ["Ir", "4c", 0.0565, 0.25, 0.9657], ["Ir", "4c", 0.0916, 0.25, 0.5562], ["Ir", "4c", 0.3193, 0.25, 0.7773], ["Sb", "4c", 0.1517, 0.25, 0.7746], ["Sb", "4c", 0.2066, 0.25, 0.3846], ["Sb", "4c", 0.3963, 0.25, 0.5624], ["Sb", "4c", 0.4319, 0.25, 0.9493]], "relaxed_in": "r²SCAN", "starting_structure": "a calculated one from the Materials Project", "slab": {"atoms": 72, "thickness_A": 18.3, "surface_cell": {"a": 4.62, "b": 19.75, "gamma": 90.0}}}, "ground_state": {"method": "r²SCAN", "program": "dft", "energy_above_hull_meV_per_atom": 0, "magnetic_order": "none"}, "notes_on_the_results": {"notes": ["The cut breaks 19.7 La–Sb (3.29 to 3.80 Å), 14.2 La–Ir (3.43 to 3.70 Å) and 5.5 Ir–Sb (2.60 to 2.69 Å) bonds per nm², for the two new faces together.", "Another cut of this face gives 1.11 J/m², as the mean of its two sides."]}, "run_times": {"this_property": ["The learned potential PET-OMat, first guess at the structure, which DFT may not use (36 atoms): 14 s on 4 vCPUs (AMD EPYC).", "The learned potential PET-OMat, screening and relaxations of candidate slabs, 3 runs (at most 112 atoms): from 2.0 min (1 face) to 13 min (12 faces) on 16 vCPUs (AMD EPYC), summing to 17 min.", "r²SCAN relaxation in a fixed cell, 6 runs (cell with vacuum): from 66 s (36 atoms, 24 k-points, 7 steps) to 10 min (72 atoms, 16 k-points, 8 steps) on 16 vCPUs, summing to 22 min.", "r²SCAN single point, 9 runs: from 1.7 min (36 atoms, 60 k-points, cell with vacuum) to 5.2 min (72 atoms, 36 k-points, cell with vacuum) on 16 vCPUs (Intel Xeon), summing to 26 min.", "Together these used 17 vCPU-hours.", "These runs were for 6 cuts of its faces together."]}}